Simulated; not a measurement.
{"material": "HfN on SiGe(110)", "family": "metallic compounds on silicon and germanium", "design": {"semiconductor": "SiGe", "face": "(110)", "contact": "HfN"}, "name": "HfN on SiGe(110)", "semiconductor": "SiGe", "semiconductor_face": "(110)", "contact": "HfN", "contact_structure": "rock salt", "contact_space_group": "Fm-3m", "spin": "none, so any magnetic order is left out", "terminating_element": null, "segregated_element": null, "method": "Periodic cells of alternating semiconductor and contact, each with two interfaces and its own orientation of the contact, which takes the strain. The learned potential PET-MAD chose each cell's endings and arrangement. Our DFT code then relaxed all but the semiconductor's middle in r²SCAN (PAW, 480 eV). A barrier joins r²SCAN's Fermi level to the bulk's HSE06 band edges through the electrostatic potential in that middle, with spin–orbit coupling in the valence edge. It and the interface energy are means of the cell's two interfaces. The interface energy is against the bulk semiconductor and the strained contact, whose strain energy is the learned potential's, at the chemical potentials given, which are in the middle of any range that is left free, and against the pure element for any added atoms. That with no reservoir has each cell at the potentials that favour it least, of those that the two crystals allow. A relaxation has settled once its forces are under 0.12 eV/Å and the next step promises under 0.03 eV, or once they are under 0.35 eV/Å and two steps have gained under 0.03 eV.", "check_against_measurements": {"summary": "This method failed its comparison with measurements on such contacts. Against published barriers of 12 compound contacts on Si and Ge, half of them sputtered nitrides and most with one reading, it was 0.30 eV off (root mean square). The difference between two contacts was 0.36 eV off, which is worse than the 0.26 eV of predicting none, and had the right sign in only 7 of 18 pairs that differ by 0.2 eV or more. Three of the nitrides, including the worst miss, had an amorphous layer at the interface, which the calculation lacks, but it fails without them too. SiGe and interface energies are unchecked. So these values are this method's, and aren't known to be a real contact's.", "properties": {}}, "notes": ["every interface is clean and at 0 K; the search lets the outer 3 to 4 Å of each crystal mix, which for a reactive metal can take up most or all of the contact, as that may be only 11 Å thick", "the search is short and can miss the lowest arrangement, and the barriers have no image lowering or band bending", "the k-mesh is shifted to leave out the zone's centre, so states at a band's very edge aren't sampled; a negative barrier means that the Fermi level lies in the band, and its size is rough", "VASP supplied the band edges' small steps from the k-mesh to the true extrema, and the spin–orbit shift", "SiGe is an ordered crystal, which stands for the alloy with equal parts"], "caution": "Some of these results are doubtful; see the notes after them.", "electron_barrier_eV": 0.83, "hole_barrier_eV": 0.21, "hse06_band_gap_eV": 1.03, "interface_energy_J_per_m2": 1.37, "interface_energy_with_no_reservoir_J_per_m2": 2.12, "values_are": "means over the cells", "cells_without_a_result": 0, "barrier_standard_error_eV": 0.13, "barrier_standard_error_is": "from these cells' scatter", "chemical_potentials_against_the_elements_eV": {"Si": 0.01, "Ge": 0.01, "Hf": -1.88, "N": -1.88}, "cells": [{"contact_face": "(110)", "contact_strains_percent": [0.0, 0.0], "area_angstrom2": 43.5, "formula": "Ge27Hf23N25Si28", "electron_barrier_eV": 0.83, "hole_barrier_eV": 0.21, "interface_energy_J_per_m2": 1.57, "rough_electron_barriers_at_the_semiconductors_upper_and_lower_faces_from_the_field_in_its_middle_eV": [0.61, 1.04], "k_mesh": [6, 4, 1], "largest_force_eV_per_angstrom": 0.105, "relaxation_settled": true, "thickest_mixed_layer_angstrom": 1.0, "contact_atoms": 48, "contact_atoms_over_3.6_angstrom_from_the_semiconductors": 32, "structure_from_the_learned_potential": {"lattice_angstrom": [[0.0, 5.545, 0.0], [-7.841, 0.0, 0.0], [1.674, -1.581, 40.357]], "species": ["Hf", "Hf", "N", "Hf", "N", "N", "Hf", "N", "N", "Hf", "Hf", "N", "N", "N", "Hf", "Hf", "Ge", "Si", "N", "Ge", "Si", "Si", "Ge", "Si", "Ge", "Si", "Ge", "Si", "Si", "Ge", "Ge", "Si", "Si", "Ge", "Ge", "Si", "Si", "Ge", "Ge", "Si", "Si", "Ge", "Ge", "Si", "Si", "Ge", "Ge", "Si", "Si", "Ge", "Ge", "Si", "Si", "Ge", "Ge", "Ge", "Ge", "Si", "Si", "Si", "Si", "Ge", "Ge", "Ge", "Ge", "Si", "Si", "Si", "Si", "Ge", "Ge", "Si", "N", "Hf", "Hf", "Hf", "N", "N", "N", "N", "N", "N", "Hf", "Hf", "Hf", "N", "N", "N", "Hf", "Hf", "Hf", "N", "N", "N", "Hf", "Hf", "Hf", "N", "N", "N", "Hf", "Hf", "Hf"], "cartesian_positions_angstrom": [[-4.283, 4.085, -15.959], [-6.856, 2.27, -15.926], [-5.556, 0.406, -15.912], [-1.619, 0.415, -15.8], [-0.36, 4.099, -15.91], [-2.892, 2.277, -15.864], [-6.902, 5.019, -14.342], [-3.031, 5.008, -14.342], [-0.287, 1.373, -14.308], [-1.612, 3.199, -14.232], [-4.146, 1.375, -14.249], [-5.584, 3.128, -14.244], [-5.51, 0.403, -12.964], [-3.01, 2.416, -12.817], [-4.33, 4.239, -12.807], [-6.798, 2.004, -12.748], [-0.195, 4.234, -11.876], [-2.305, 3.041, -11.329], [-3.479, 4.287, -10.955], [-5.796, 1.466, -10.084], [-7.807, 0.089, -9.905], [-3.863, 5.467, -9.745], [-1.975, 1.384, -9.652], [-5.878, 2.714, -7.973], [-7.808, 4.176, -7.93], [-1.949, 2.812, -7.768], [-3.95, 4.142, -7.767], [-3.941, 0.018, -5.863], [0.022, -0.021, -5.917], [-5.894, 1.414, -5.92], [-1.941, 1.369, -5.858], [-1.96, 2.772, -3.921], [-5.881, 2.772, -3.921], [-3.921, 4.158, -3.921], [0.0, 4.158, -3.921], [0.0, 0.0, -1.96], [-3.921, 0.0, -1.96], [-1.96, 1.386, -1.96], [-5.881, 1.386, -1.96], [-5.881, 2.772, 0.0], [-1.96, 2.772, 0.0], [0.0, 4.158, 0.0], [-3.921, 4.158, 0.0], [-3.921, 0.0, 1.96], [0.0, 0.0, 1.96], [-5.881, 1.386, 1.96], [-1.96, 1.386, 1.96], [-1.96, 2.772, 3.921], [-5.881, 2.772, 3.921], [-3.921, 4.158, 3.921], [0.0, 4.158, 3.921], [-0.003, 0.001, 5.878], [-3.924, 0.002, 5.88], [-1.962, 1.388, 5.891], [-5.883, 1.388, 5.893], [-7.843, 4.156, 7.834], [-3.926, 4.157, 7.836], [-1.967, 2.771, 7.864], [-5.884, 2.767, 7.869], [-7.847, 5.561, 9.777], [-3.934, 5.53, 9.798], [-1.98, 1.38, 9.837], [-5.88, 1.393, 9.853], [-7.834, 4.138, 11.683], [-3.924, 4.163, 11.756], [-1.968, 2.761, 11.823], [-5.893, 2.75, 11.864], [-0.057, 5.479, 13.673], [-4.026, 5.568, 13.709], [-1.884, 1.47, 13.89], [-5.916, 1.503, 13.954], [-0.559, 3.546, 14.978], [-3.997, 4.449, 14.998], [-5.213, 3.42, 16.255], [-7.7, 1.401, 16.294], [-2.715, 5.4, 16.326], [-1.323, 3.564, 16.572], [-3.905, 1.629, 16.673], [-6.471, 5.241, 16.681], [-3.893, 4.374, 17.941], [-6.533, 2.478, 17.953], [-1.256, 0.686, 17.976], [-2.563, 2.549, 17.994], [-5.198, 0.68, 18.045], [-7.792, 4.352, 18.055], [-1.28, 3.444, 19.646], [-3.871, 1.61, 19.654], [-6.502, 5.289, 19.673], [-7.816, 1.593, 19.642], [-2.569, 5.313, 19.649], [-5.199, 3.438, 19.658], [-1.269, 0.669, 21.244], [-6.502, 2.519, 21.236], [-3.883, 4.37, 21.231], [-7.818, 4.362, 21.267], [-5.198, 0.673, 21.262], [-2.573, 2.524, 21.256], [-1.26, 3.46, 22.891], [-6.514, 5.283, 22.871], [-3.89, 1.593, 22.813], [-7.808, 1.604, 22.849], [-5.205, 3.444, 22.834], [-2.58, 5.288, 22.837]]}, "structure_relaxed_in_r2scan": {"lattice_angstrom": [[0.0, 5.545, 0.0], [-7.841, 0.0, 0.0], [1.67, -1.593, 40.351]], "species": ["Hf", "Hf", "N", "Hf", "N", "N", "Hf", "N", "N", "Hf", "Hf", "N", "N", "N", "Hf", "Hf", "Ge", "Si", "N", "Ge", "Si", "Si", "Ge", "Si", "Ge", "Si", "Ge", "Si", "Si", "Ge", "Ge", "Si", "Si", "Ge", "Ge", "Si", "Si", "Ge", "Ge", "Si", "Si", "Ge", "Ge", "Si", "Si", "Ge", "Ge", "Si", "Si", "Ge", "Ge", "Si", "Si", "Ge", "Ge", "Ge", "Ge", "Si", "Si", "Si", "Si", "Ge", "Ge", "Ge", "Ge", "Si", "Si", "Si", "Si", "Ge", "Ge", "Si", "N", "Hf", "Hf", "Hf", "N", "N", "N", "N", "N", "N", "Hf", "Hf", "Hf", "N", "N", "N", "Hf", "Hf", "Hf", "N", "N", "N", "Hf", "Hf", "Hf", "N", "N", "N", "Hf", "Hf", "Hf"], "cartesian_positions_angstrom": [[-4.281, 4.092, -15.934], [-6.851, 2.294, -15.906], [-5.567, 0.433, -15.931], [-1.628, 0.431, -15.814], [-0.359, 4.106, -15.917], [-2.931, 2.279, -15.89], [-6.912, 5.027, -14.355], [-3.053, 5.013, -14.329], [-0.285, 1.385, -14.331], [-1.629, 3.2, -14.25], [-4.14, 1.379, -14.232], [-5.588, 3.126, -14.24], [-5.511, 0.41, -12.958], [-3.018, 2.422, -12.815], [-4.363, 4.252, -12.763], [-6.804, 2.015, -12.751], [-0.228, 4.263, -11.909], [-2.299, 3.035, -11.332], [-3.45, 4.283, -10.943], [-5.769, 1.455, -10.097], [-7.786, 0.061, -9.894], [-3.834, 5.47, -9.738], [-1.946, 1.386, -9.658], [-5.87, 2.701, -7.968], [-7.799, 4.163, -7.91], [-1.944, 2.813, -7.763], [-3.949, 4.146, -7.77], [-3.94, 0.016, -5.857], [0.027, -0.015, -5.908], [-5.891, 1.411, -5.915], [-1.942, 1.367, -5.858], [-1.96, 2.772, -3.921], [-5.881, 2.772, -3.921], [-3.921, 4.158, -3.921], [0.0, 4.158, -3.921], [0.0, 0.0, -1.96], [-3.921, 0.0, -1.96], [-1.96, 1.386, -1.96], [-5.881, 1.386, -1.96], [-5.881, 2.772, 0.0], [-1.96, 2.772, 0.0], [0.0, 4.158, 0.0], [-3.921, 4.158, 0.0], [-3.921, 0.0, 1.96], [0.0, 0.0, 1.96], [-5.881, 1.386, 1.96], [-1.96, 1.386, 1.96], [-1.96, 2.772, 3.921], [-5.881, 2.772, 3.921], [-3.921, 4.158, 3.921], [0.0, 4.158, 3.921], [-0.001, -0.002, 5.877], [-3.922, -0.001, 5.879], [-1.96, 1.387, 5.89], [-5.882, 1.386, 5.89], [-7.84, 4.149, 7.829], [-3.923, 4.151, 7.83], [-1.964, 2.766, 7.863], [-5.878, 2.762, 7.864], [-7.835, 5.555, 9.766], [-3.926, 5.521, 9.789], [-1.973, 1.369, 9.831], [-5.868, 1.389, 9.85], [-7.825, 4.129, 11.677], [-3.902, 4.154, 11.754], [-1.954, 2.749, 11.814], [-5.882, 2.736, 11.863], [-0.037, 5.508, 13.632], [-4.001, 5.546, 13.704], [-1.863, 1.495, 13.921], [-5.87, 1.474, 13.95], [-0.48, 3.603, 15.005], [-4.001, 4.434, 15.007], [-5.224, 3.4, 16.232], [-7.732, 1.432, 16.278], [-2.698, 5.402, 16.313], [-1.323, 3.586, 16.566], [-3.909, 1.625, 16.668], [-6.515, 5.262, 16.666], [-3.903, 4.38, 17.944], [-6.538, 2.499, 17.987], [-1.275, 0.684, 18.004], [-2.589, 2.564, 17.994], [-5.206, 0.664, 18.033], [-7.798, 4.37, 18.084], [-1.297, 3.446, 19.622], [-3.89, 1.613, 19.635], [-6.508, 5.302, 19.656], [-7.828, 1.605, 19.627], [-2.576, 5.31, 19.636], [-5.199, 3.458, 19.645], [-1.278, 0.682, 21.27], [-6.514, 2.52, 21.243], [-3.897, 4.377, 21.251], [-7.835, 4.368, 21.229], [-5.21, 0.675, 21.239], [-2.579, 2.527, 21.234], [-1.278, 3.459, 22.871], [-6.512, 5.293, 22.859], [-3.898, 1.594, 22.798], [-7.813, 1.606, 22.891], [-5.23, 3.448, 22.846], [-2.589, 5.285, 22.847]]}}, {"contact_face": "(100)", "contact_strains_percent": [0.0, -5.7], "area_angstrom2": 87.0, "formula": "Ge52Hf54N54Si52", "electron_barrier_eV": 1.05, "hole_barrier_eV": -0.01, "interface_energy_J_per_m2": 0.89, "k_mesh": [4, 4, 1], "largest_force_eV_per_angstrom": 0.088, "relaxation_settled": true, "thickest_mixed_layer_angstrom": 0.0, "contact_atoms": 108, "contact_atoms_over_3.6_angstrom_from_the_semiconductors": 73, "structure_from_the_learned_potential": {"lattice_angstrom": [[7.841, 5.545, 0.0], [-7.841, 5.545, 0.0], [-0.054, -2.847, 40.63]], "species": ["N", "N", "N", "N", "N", "N", "N", "Hf", "Hf", "N", "N", "Hf", "Hf", "Hf", "Hf", "Hf", "Hf", "Hf", "N", "N", "N", "N", "N", "N", "N", "N", "N", "Hf", "Hf", "Hf", "Hf", "Hf", "Hf", "Hf", "Hf", "Hf", "Si", "Ge", "Ge", "Si", "Si", "Si", "Ge", "Ge", "Ge", "Si", "Ge", "Si", "Ge", "Si", "Ge", "Si", "Si", "Si", "Ge", "Ge", "Si", "Si", "Ge", "Ge", "Si", "Si", "Si", "Si", "Ge", "Ge", "Ge", "Ge", "Si", "Si", "Si", "Si", "Ge", "Ge", "Ge", "Ge", "Si", "Si", "Si", "Si", "Ge", "Ge", "Ge", "Ge", "Si", "Si", "Si", "Si", "Ge", "Ge", "Ge", "Ge", "Si", "Si", "Si", "Si", "Ge", "Ge", "Ge", "Ge", "Si", "Si", "Si", "Si", "Ge", "Ge", "Ge", "Ge", "Si", "Si", "Si", "Si", "Ge", "Ge", "Ge", "Ge", "Ge", "Ge", "Si", "Si", "Ge", "Ge", "Si", "Si", "Si", "Si", "Ge", "Ge", "Si", "Ge", "Si", "Ge", "Ge", "Ge", "Si", "Si", "Ge", "Si", "Ge", "Si", "Hf", "Hf", "Hf", "Hf", "Hf", "Hf", "Hf", "Hf", "Hf", "N", "N", "N", "N", "N", "N", "N", "N", "N", "Hf", "Hf", "Hf", "Hf", "Hf", "Hf", "Hf", "N", "N", "Hf", "Hf", "N", "N", "N", "N", "N", "N", "N", "N", "N", "N", "N", "N", "N", "N", "N", "N", "Hf", "Hf", "Hf", "Hf", "Hf", "Hf", "Hf", "Hf", "Hf", "N", "N", "N", "N", "N", "N", "N", "N", "N", "Hf", "Hf", "Hf", "Hf", "Hf", "Hf", "Hf", "Hf", "Hf"], "cartesian_positions_angstrom": [[4.676, 5.962, -16.775], [1.183, 1.03, -16.802], [2.927, 3.496, -16.794], [2.062, 7.809, -16.819], [-4.044, 4.73, -16.822], [-1.425, 2.876, -16.801], [-0.559, 9.662, -16.79], [-1.864, 5.033, -16.908], [-0.12, 7.505, -16.906], [-2.303, 7.201, -16.792], [0.321, 5.333, -16.792], [4.245, 8.106, -16.896], [1.61, 9.976, -16.894], [0.756, 3.17, -16.893], [-4.493, 6.897, -16.888], [2.507, 5.644, -16.885], [5.098, 3.817, -16.892], [6.85, 6.271, -16.847], [0.75, 3.142, -14.729], [5.1, 3.841, -14.727], [4.234, 8.098, -14.708], [-6.217, 4.445, -14.703], [-0.099, 7.484, -14.678], [-1.878, 5.051, -14.678], [6.856, 6.27, -14.649], [-4.48, 6.889, -14.653], [2.492, 5.65, -14.645], [0.306, 5.331, -14.533], [-4.044, 4.741, -14.534], [-2.289, 7.208, -14.504], [2.063, 7.799, -14.493], [-0.554, 9.642, -14.374], [-1.436, 2.894, -14.334], [2.925, 3.496, -14.297], [1.193, 1.036, -14.209], [4.673, 5.966, -14.26], [-1.936, 8.327, -11.902], [0.011, 4.181, -11.896], [-3.918, 4.217, -11.806], [1.993, 8.289, -11.788], [1.892, 2.656, -11.826], [-2.055, 2.651, -11.742], [4.002, 4.276, -11.818], [0.127, 9.848, -11.745], [-1.922, 6.971, -9.881], [-0.032, 5.506, -9.881], [1.93, 6.911, -9.832], [-3.876, 5.557, -9.841], [-5.831, 6.937, -9.79], [3.883, 5.53, -9.803], [5.872, 6.895, -9.757], [0.024, 11.117, -9.762], [-1.946, 8.312, -7.878], [1.967, 8.304, -7.866], [-0.004, 4.17, -7.872], [-3.914, 4.175, -7.863], [1.963, 2.784, -7.843], [-1.962, 2.777, -7.832], [3.929, 4.153, -7.84], [0.015, 9.701, -7.828], [-3.92, 5.545, -5.887], [0.003, 0.002, -5.876], [0.001, 5.544, -5.894], [3.924, 5.543, -5.883], [1.966, 6.935, -5.889], [-1.957, 6.938, -5.898], [5.883, 6.933, -5.876], [-5.878, 6.937, -5.884], [-1.96, 8.317, -3.921], [1.96, 2.772, -3.921], [1.96, 8.317, -3.921], [-1.96, 2.772, -3.921], [-3.921, 4.158, -3.921], [0.0, 9.703, -3.921], [0.0, 4.158, -3.921], [3.921, 4.158, -3.921], [0.0, 0.0, -1.96], [3.921, 5.545, -1.96], [-3.921, 5.545, -1.96], [0.0, 5.545, -1.96], [-1.96, 6.931, -1.96], [-5.881, 6.931, -1.96], [1.96, 6.931, -1.96], [5.881, 6.931, -1.96], [1.96, 2.772, 0.0], [-1.96, 2.772, 0.0], [-1.96, 8.317, 0.0], [1.96, 8.317, 0.0], [0.0, 9.703, 0.0], [3.921, 4.158, 0.0], [-3.921, 4.158, 0.0], [0.0, 4.158, 0.0], [3.921, 5.545, 1.96], [0.0, 5.545, 1.96], [-7.841, 5.545, 1.96], [-3.921, 5.545, 1.96], [-5.881, 6.931, 1.96], [5.881, 6.931, 1.96], [-1.96, 6.931, 1.96], [1.96, 6.931, 1.96], [-1.96, 2.772, 3.921], [1.96, 8.317, 3.921], [1.96, 2.772, 3.921], [-1.96, 8.317, 3.921], [3.921, 4.158, 3.921], [0.0, 4.158, 3.921], [0.0, 9.703, 3.921], [-3.921, 4.158, 3.921], [-0.003, 5.542, 5.889], [-3.923, 5.544, 5.878], [3.916, 5.54, 5.897], [-0.003, -0.005, 5.888], [5.881, 6.932, 5.889], [1.959, 6.935, 5.898], [-5.884, 6.929, 5.877], [-1.962, 6.933, 5.884], [-0.003, 9.694, 7.851], [-3.912, 4.151, 7.831], [-1.97, 8.326, 7.842], [1.946, 2.768, 7.836], [-0.002, 4.174, 7.868], [3.904, 4.165, 7.877], [-1.958, 2.754, 7.867], [1.966, 8.311, 7.878], [-3.919, 5.563, 9.767], [-0.053, 11.062, 9.824], [-5.91, 6.889, 9.768], [-1.93, 6.925, 9.784], [0.034, 5.556, 9.848], [5.844, 6.914, 9.84], [3.887, 5.507, 9.883], [1.992, 6.967, 9.88], [-3.8, 4.298, 11.754], [0.057, 9.793, 11.84], [-2.054, 8.178, 11.821], [1.876, 2.665, 11.74], [-0.004, 4.206, 11.805], [-1.94, 2.739, 11.803], [3.916, 4.17, 11.89], [1.962, 8.306, 11.911], [-7.148, 5.888, 14.36], [-2.785, 6.508, 14.172], [-1.052, 8.968, 14.31], [-4.528, 4.025, 14.372], [2.429, 2.82, 14.36], [-1.916, 2.18, 14.506], [1.577, 7.135, 14.505], [-0.182, 4.666, 14.54], [4.17, 5.258, 14.544], [6.346, 5.577, 14.65], [-0.62, 6.815, 14.651], [-4.951, 6.194, 14.65], [1.988, 4.977, 14.681], [3.766, 7.409, 14.676], [-2.354, 4.376, 14.702], [0.258, 2.487, 14.706], [1.126, 9.295, 14.736], [-3.227, 8.607, 14.724], [-4.962, 6.195, 16.857], [1.125, 9.283, 16.903], [6.368, 5.571, 16.895], [-0.629, 6.823, 16.89], [-3.22, 8.639, 16.897], [-2.367, 4.359, 16.898], [0.267, 2.492, 16.905], [4.184, 5.258, 16.804], [1.562, 7.125, 16.793], [3.744, 7.431, 16.911], [2.001, 4.959, 16.914], [2.441, 2.8, 16.806], [-4.533, 4.042, 16.794], [-0.18, 4.658, 16.827], [-1.917, 2.193, 16.824], [-1.05, 8.966, 16.798], [-2.791, 6.5, 16.821], [-7.141, 5.887, 16.757], [0.262, 2.498, 19.216], [2.004, 4.96, 19.214], [3.746, 7.427, 19.212], [-4.966, 6.194, 19.183], [-3.223, 8.657, 19.205], [6.361, 5.577, 19.2], [-2.353, 4.346, 19.211], [-0.613, 6.81, 19.199], [1.132, 9.275, 19.203], [-2.791, 6.503, 19.182], [-1.046, 8.968, 19.175], [-7.145, 5.886, 19.156], [-0.175, 4.656, 19.156], [1.567, 7.119, 19.149], [-4.532, 4.04, 19.168], [2.438, 2.803, 19.171], [4.181, 5.27, 19.148], [-1.918, 2.188, 19.156], [2.441, 2.805, 21.437], [4.182, 5.271, 21.422], [-1.917, 2.188, 21.421], [-2.788, 6.504, 21.438], [-1.046, 8.967, 21.454], [-7.144, 5.886, 21.422], [-0.174, 4.656, 21.423], [1.567, 7.118, 21.423], [-4.533, 4.039, 21.435], [-0.612, 6.814, 21.468], [1.13, 9.276, 21.457], [-4.967, 6.196, 21.459], [2.003, 4.961, 21.479], [3.745, 7.429, 21.48], [-2.354, 4.348, 21.487], [-3.224, 8.66, 21.468], [6.36, 5.577, 21.462], [0.261, 2.498, 21.489]]}, "structure_relaxed_in_r2scan": {"lattice_angstrom": [[7.841, 5.545, 0.0], [-7.841, 5.545, 0.0], [-0.059, -2.837, 40.633]], "species": ["N", "N", "N", "N", "N", "N", "N", "Hf", "Hf", "N", "N", "Hf", "Hf", "Hf", "Hf", "Hf", "Hf", "Hf", "N", "N", "N", "N", "N", "N", "N", "N", "N", "Hf", "Hf", "Hf", "Hf", "Hf", "Hf", "Hf", "Hf", "Hf", "Si", "Ge", "Ge", "Si", "Si", "Si", "Ge", "Ge", "Ge", "Si", "Ge", "Si", "Ge", "Si", "Ge", "Si", "Si", "Si", "Ge", "Ge", "Si", "Si", "Ge", "Ge", "Si", "Si", "Si", "Si", "Ge", "Ge", "Ge", "Ge", "Si", "Si", "Si", "Si", "Ge", "Ge", "Ge", "Ge", "Si", "Si", "Si", "Si", "Ge", "Ge", "Ge", "Ge", "Si", "Si", "Si", "Si", "Ge", "Ge", "Ge", "Ge", "Si", "Si", "Si", "Si", "Ge", "Ge", "Ge", "Ge", "Si", "Si", "Si", "Si", "Ge", "Ge", "Ge", "Ge", "Si", "Si", "Si", "Si", "Ge", "Ge", "Ge", "Ge", "Ge", "Ge", "Si", "Si", "Ge", "Ge", "Si", "Si", "Si", "Si", "Ge", "Ge", "Si", "Ge", "Si", "Ge", "Ge", "Ge", "Si", "Si", "Ge", "Si", "Ge", "Si", "Hf", "Hf", "Hf", "Hf", "Hf", "Hf", "Hf", "Hf", "Hf", "N", "N", "N", "N", "N", "N", "N", "N", "N", "Hf", "Hf", "Hf", "Hf", "Hf", "Hf", "Hf", "N", "N", "Hf", "Hf", "N", "N", "N", "N", "N", "N", "N", "N", "N", "N", "N", "N", "N", "N", "N", "N", "Hf", "Hf", "Hf", "Hf", "Hf", "Hf", "Hf", "Hf", "Hf", "N", "N", "N", "N", "N", "N", "N", "N", "N", "Hf", "Hf", "Hf", "Hf", "Hf", "Hf", "Hf", "Hf", "Hf"], "cartesian_positions_angstrom": [[4.696, 5.96, -16.892], [1.19, 1.023, -16.894], [2.942, 3.493, -16.78], [2.075, 7.805, -16.791], [-4.029, 4.721, -16.789], [-1.411, 2.87, -16.79], [-0.544, 9.661, -16.778], [-1.853, 5.039, -16.876], [-0.102, 7.49, -16.874], [-2.291, 7.202, -16.753], [0.338, 5.324, -16.752], [4.26, 8.103, -16.865], [1.629, 9.969, -16.868], [0.778, 3.166, -16.837], [-4.476, 6.879, -16.857], [2.522, 5.65, -16.853], [5.109, 3.813, -16.837], [6.862, 6.266, -16.802], [0.776, 3.104, -14.689], [5.111, 3.877, -14.682], [4.25, 8.068, -14.668], [-6.201, 4.459, -14.668], [-0.09, 7.476, -14.625], [-1.863, 5.05, -14.631], [6.863, 6.268, -14.606], [-4.481, 6.881, -14.6], [2.53, 5.647, -14.6], [0.313, 5.323, -14.461], [-4.028, 4.732, -14.518], [-2.267, 7.205, -14.434], [2.073, 7.793, -14.49], [-0.528, 9.645, -14.397], [-1.427, 2.883, -14.349], [2.944, 3.49, -14.313], [1.215, 1.027, -14.034], [4.679, 5.967, -14.032], [-1.937, 8.34, -11.878], [-0.036, 4.158, -11.874], [-3.939, 4.231, -11.789], [1.983, 8.278, -11.787], [1.898, 2.697, -11.793], [-2.095, 2.619, -11.75], [3.969, 4.257, -11.779], [0.112, 9.873, -11.757], [-1.93, 6.977, -9.857], [-0.045, 5.505, -9.855], [1.916, 6.905, -9.828], [-3.886, 5.571, -9.824], [-5.848, 6.942, -9.774], [3.876, 5.533, -9.765], [5.859, 6.893, -9.747], [0.014, 11.12, -9.752], [-1.952, 8.319, -7.858], [1.955, 8.306, -7.862], [-0.013, 4.159, -7.86], [-3.925, 4.169, -7.862], [1.956, 2.784, -7.824], [-1.973, 2.776, -7.825], [3.918, 4.147, -7.82], [0.007, 9.702, -7.824], [-3.924, 5.541, -5.888], [-0.001, 0.002, -5.872], [-0.003, 5.544, -5.891], [3.919, 5.548, -5.874], [1.959, 6.934, -5.888], [-1.963, 6.931, -5.892], [5.878, 6.93, -5.873], [-5.883, 6.928, -5.876], [-1.96, 8.317, -3.921], [1.96, 2.772, -3.921], [1.96, 8.317, -3.921], [-1.96, 2.772, -3.921], [-3.921, 4.158, -3.921], [0.0, 9.703, -3.921], [0.0, 4.158, -3.921], [3.921, 4.158, -3.921], [0.0, 0.0, -1.96], [3.921, 5.545, -1.96], [-3.921, 5.545, -1.96], [0.0, 5.545, -1.96], [-1.96, 6.931, -1.96], [-5.881, 6.931, -1.96], [1.96, 6.931, -1.96], [5.881, 6.931, -1.96], [1.96, 2.772, 0.0], [-1.96, 2.772, 0.0], [-1.96, 8.317, 0.0], [1.96, 8.317, 0.0], [0.0, 9.703, 0.0], [3.921, 4.158, 0.0], [-3.921, 4.158, 0.0], [0.0, 4.158, 0.0], [3.921, 5.545, 1.96], [0.0, 5.545, 1.96], [-7.841, 5.545, 1.96], [-3.921, 5.545, 1.96], [-5.881, 6.931, 1.96], [5.881, 6.931, 1.96], [-1.96, 6.931, 1.96], [1.96, 6.931, 1.96], [-1.96, 2.772, 3.921], [1.96, 8.317, 3.921], [1.96, 2.772, 3.921], [-1.96, 8.317, 3.921], [3.921, 4.158, 3.921], [0.0, 4.158, 3.921], [0.0, 9.703, 3.921], [-3.921, 4.158, 3.921], [-0.008, 5.54, 5.888], [-3.926, 5.545, 5.873], [3.914, 5.543, 5.892], [-0.007, 0.002, 5.876], [5.875, 6.934, 5.889], [1.954, 6.929, 5.892], [-5.888, 6.928, 5.873], [-1.967, 6.927, 5.875], [-0.01, 9.689, 7.823], [-3.922, 4.15, 7.822], [-1.973, 8.325, 7.824], [1.94, 2.769, 7.829], [-0.009, 4.166, 7.862], [3.898, 4.155, 7.86], [-1.971, 2.758, 7.865], [1.96, 8.314, 7.861], [-3.92, 5.566, 9.75], [-0.058, 11.067, 9.775], [-5.916, 6.884, 9.752], [-1.94, 6.931, 9.768], [0.024, 5.565, 9.826], [5.828, 6.902, 9.83], [3.87, 5.5, 9.856], [1.983, 6.97, 9.861], [-3.814, 4.327, 11.759], [0.023, 9.781, 11.788], [-2.048, 8.22, 11.789], [1.824, 2.615, 11.752], [-0.029, 4.221, 11.788], [-1.95, 2.724, 11.795], [3.871, 4.152, 11.874], [1.967, 8.334, 11.884], [-7.14, 5.9, 14.062], [-2.764, 6.506, 14.02], [-1.037, 8.971, 14.31], [-4.503, 4.036, 14.379], [2.439, 2.818, 14.367], [-1.901, 2.186, 14.494], [1.6, 7.145, 14.424], [-0.161, 4.671, 14.517], [4.18, 5.261, 14.472], [6.392, 5.585, 14.605], [-0.617, 6.819, 14.604], [-4.95, 6.2, 14.609], [2.005, 4.988, 14.638], [3.777, 7.414, 14.628], [-2.336, 4.399, 14.672], [0.273, 2.465, 14.67], [1.134, 9.352, 14.69], [-3.202, 8.583, 14.689], [-4.954, 6.201, 16.806], [1.133, 9.293, 16.838], [6.387, 5.586, 16.861], [-0.612, 6.816, 16.855], [-3.198, 8.646, 16.842], [-2.348, 4.36, 16.868], [0.282, 2.494, 16.87], [4.201, 5.261, 16.759], [1.573, 7.137, 16.756], [3.762, 7.426, 16.877], [2.01, 4.975, 16.88], [2.454, 2.805, 16.791], [-4.521, 4.051, 16.784], [-0.165, 4.659, 16.793], [-1.902, 2.198, 16.794], [-1.034, 8.972, 16.784], [-2.786, 6.503, 16.904], [-7.121, 5.895, 16.881], [0.276, 2.497, 19.225], [2.017, 4.963, 19.224], [3.754, 7.437, 19.224], [-4.954, 6.199, 19.176], [-3.211, 8.657, 19.174], [6.379, 5.579, 19.199], [-2.347, 4.358, 19.222], [-0.608, 6.819, 19.201], [1.141, 9.286, 19.173], [-2.777, 6.501, 19.197], [-1.034, 8.971, 19.142], [-7.134, 5.899, 19.187], [-0.161, 4.66, 19.109], [1.579, 7.114, 19.114], [-4.52, 4.034, 19.135], [2.449, 2.818, 19.14], [4.192, 5.286, 19.105], [-1.909, 2.194, 19.114], [2.459, 2.807, 21.439], [4.197, 5.269, 21.413], [-1.904, 2.19, 21.412], [-2.781, 6.514, 21.464], [-1.036, 8.972, 21.461], [-7.133, 5.885, 21.461], [-0.167, 4.664, 21.412], [1.573, 7.13, 21.413], [-4.53, 4.047, 21.433], [-0.6, 6.806, 21.506], [1.143, 9.273, 21.442], [-4.956, 6.198, 21.494], [2.011, 4.966, 21.521], [3.759, 7.433, 21.53], [-2.343, 4.342, 21.527], [-3.214, 8.671, 21.443], [6.369, 5.591, 21.491], [0.271, 2.514, 21.531]]}}, {"contact_face": "(111)", "contact_strains_percent": [0.0, -2.0], "area_angstrom2": 87.0, "formula": "Ge49Hf51N60Si53", "electron_barrier_eV": 0.6, "hole_barrier_eV": 0.43, "interface_energy_J_per_m2": 1.64, "rough_electron_barriers_at_the_semiconductors_upper_and_lower_faces_from_the_field_in_its_middle_eV": [0.76, 0.45], "k_mesh": [6, 2, 1], "largest_force_eV_per_angstrom": 0.111, "relaxation_settled": true, "thickest_mixed_layer_angstrom": 0.0, "contact_atoms": 111, "contact_atoms_over_3.6_angstrom_from_the_semiconductors": 74, "structure_from_the_learned_potential": {"lattice_angstrom": [[0.0, 5.545, 0.0], [-15.682, 0.0, 0.0], [3.839, 1.313, 39.595]], "species": ["N", "N", "N", "N", "N", "N", "N", "N", "N", "N", "Hf", "Hf", "Hf", "Hf", "Hf", "Hf", "Hf", "Hf", "Hf", "Hf", "N", "N", "N", "N", "N", "N", "N", "N", "N", "N", "Si", "Si", "Si", "Si", "Ge", "Ge", "Ge", "Ge", "Ge", "Si", "Si", "Si", "Ge", "Si", "Ge", "Si", "Ge", "Si", "Ge", "Ge", "Si", "Si", "Ge", "Si", "Si", "Si", "Si", "Ge", "Ge", "Ge", "Ge", "Si", "Si", "Si", "Si", "Ge", "Ge", "Ge", "Ge", "Si", "Si", "Si", "Si", "Ge", "Ge", "Ge", "Ge", "Si", "Si", "Si", "Si", "Ge", "Ge", "Ge", "Ge", "Si", "Si", "Si", "Si", "Ge", "Ge", "Ge", "Ge", "Si", "Si", "Si", "Si", "Ge", "Ge", "Ge", "Ge", "Si", "Si", "Si", "Si", "Ge", "Ge", "Ge", "Ge", "Ge", "Ge", "Si", "Ge", "Si", "Si", "Si", "Ge", "Si", "Si", "Ge", "Ge", "Ge", "Si", "Ge", "Si", "Ge", "Ge", "Si", "Si", "Si", "Si", "Si", "Hf", "N", "N", "N", "N", "N", "N", "N", "N", "N", "N", "Hf", "Hf", "Hf", "Hf", "Hf", "Hf", "Hf", "Hf", "Hf", "Hf", "N", "N", "N", "N", "N", "N", "N", "N", "N", "N", "Hf", "Hf", "Hf", "Hf", "Hf", "Hf", "Hf", "Hf", "Hf", "Hf", "N", "N", "N", "N", "N", "N", "N", "N", "N", "N", "Hf", "Hf", "Hf", "Hf", "Hf", "Hf", "Hf", "Hf", "Hf", "Hf", "N", "N", "N", "N", "N", "N", "N", "N", "N", "N", "Hf", "Hf", "Hf", "Hf", "Hf", "Hf", "Hf", "Hf", "Hf", "Hf"], "cartesian_positions_angstrom": [[-2.15, 2.578, -15.803], [-5.246, 2.584, -15.771], [-8.403, 2.634, -15.746], [-14.646, 2.617, -15.774], [-6.813, 5.4, -15.748], [-0.579, 5.459, -15.752], [-3.683, 5.357, -15.728], [-11.532, 2.652, -15.697], [-9.977, 5.475, -15.688], [-13.109, 5.499, -15.681], [-0.537, 3.549, -14.624], [-9.973, 3.641, -14.428], [-6.81, 3.475, -14.404], [-13.124, 3.661, -14.433], [-3.68, 3.38, -14.329], [-8.376, 0.819, -14.286], [-14.723, 0.837, -14.285], [-5.262, 0.678, -14.224], [-11.545, 0.874, -14.24], [-2.155, 0.576, -14.218], [-6.805, 1.705, -13.392], [-3.659, 1.611, -13.358], [-14.753, 4.528, -13.348], [-0.678, 1.782, -13.298], [-8.327, 4.522, -13.272], [-5.226, 4.342, -13.266], [-11.542, 4.558, -13.279], [-2.083, 4.197, -13.2], [-13.17, 1.83, -13.181], [-9.919, 1.834, -13.165], [-1.44, 2.875, -12.1], [-7.935, 4.14, -11.598], [-9.647, 2.53, -11.562], [-13.328, 2.507, -11.565], [-15.138, 4.032, -11.522], [-11.503, 4.0, -11.445], [-5.483, 3.825, -11.405], [-2.065, 1.381, -10.132], [-5.825, 1.572, -9.977], [-4.096, 5.457, -9.986], [-7.819, 0.11, -9.809], [-0.009, 0.061, -9.831], [-13.656, 1.257, -9.619], [-11.711, 5.468, -9.611], [-9.811, 1.316, -9.574], [-2.015, 2.713, -8.025], [-3.917, 4.2, -7.914], [-5.842, 2.768, -7.881], [-0.056, 4.136, -7.912], [-7.763, 4.198, -7.865], [-13.739, 2.778, -7.788], [-9.736, 2.814, -7.745], [-11.74, 4.09, -7.705], [-11.762, 0.031, -5.842], [-7.799, -0.001, -5.882], [-3.902, -0.006, -5.91], [-0.049, -0.027, -5.916], [-13.763, 1.364, -5.86], [-9.76, 1.372, -5.845], [-5.85, 1.396, -5.898], [-1.974, 1.418, -5.948], [-9.802, 2.772, -3.921], [-5.881, 2.772, -3.921], [-1.96, 2.772, -3.921], [-13.722, 2.772, -3.921], [-11.762, 4.158, -3.921], [-7.841, 4.158, -3.921], [-3.921, 4.158, -3.921], [0.0, 4.158, -3.921], [-7.841, 0.0, -1.96], [-3.921, 0.0, -1.96], [0.0, 0.0, -1.96], [-11.762, 0.0, -1.96], [-9.802, 1.386, -1.96], [-5.881, 1.386, -1.96], [-1.96, 1.386, -1.96], [-13.722, 1.386, -1.96], [-5.881, 2.772, 0.0], [-1.96, 2.772, 0.0], [-13.722, 2.772, 0.0], [-9.802, 2.772, 0.0], [-7.841, 4.158, 0.0], [-3.921, 4.158, 0.0], [0.0, 4.158, 0.0], [-11.762, 4.158, 0.0], [-3.921, 0.0, 1.96], [0.0, 0.0, 1.96], [-11.762, 0.0, 1.96], [-7.841, 0.0, 1.96], [-5.881, 1.386, 1.96], [-1.96, 1.386, 1.96], [-13.722, 1.386, 1.96], [-9.802, 1.386, 1.96], [-1.96, 2.772, 3.921], [-13.722, 2.772, 3.921], [-9.802, 2.772, 3.921], [-5.881, 2.772, 3.921], [-3.921, 4.158, 3.921], [0.0, 4.158, 3.921], [-11.762, 4.158, 3.921], [-7.841, 4.158, 3.921], [-0.031, -0.016, 5.869], [-11.734, 0.002, 5.876], [-7.839, -0.035, 5.957], [-3.933, 0.028, 5.86], [-1.975, 1.394, 5.881], [-13.73, 1.335, 5.847], [-9.762, 1.408, 5.918], [-5.906, 1.408, 5.909], [-11.776, 4.063, 7.764], [-0.042, 4.076, 7.779], [-5.878, 2.854, 7.848], [-3.932, 4.22, 7.812], [-13.755, 2.725, 7.78], [-9.735, 2.802, 7.915], [-2.03, 2.734, 7.878], [-7.794, 4.307, 8.076], [-11.867, 5.478, 9.656], [-0.032, 5.508, 9.67], [-13.782, 1.312, 9.706], [-9.957, 1.292, 9.814], [-2.004, 1.243, 9.8], [-3.971, 5.407, 9.894], [-5.514, 1.776, 9.946], [-7.653, 0.554, 10.142], [-0.058, 4.084, 11.548], [-12.017, 4.14, 11.595], [-6.897, 4.548, 11.693], [-13.866, 2.632, 11.686], [-1.934, 2.627, 11.77], [-10.27, 2.561, 11.834], [-7.909, 2.474, 11.872], [-4.433, 3.712, 12.073], [-6.111, 4.778, 13.332], [-13.94, 2.05, 13.344], [-15.569, 4.766, 13.36], [-12.343, 4.778, 13.39], [-1.458, 2.029, 13.39], [-3.108, 4.77, 13.458], [-10.784, 2.026, 13.434], [-4.587, 2.13, 13.484], [-7.649, 2.043, 13.536], [-9.223, 4.8, 13.61], [-1.486, 0.172, 14.386], [-13.977, 0.176, 14.37], [-10.796, 0.194, 14.465], [-4.576, 0.288, 14.51], [-7.689, 0.187, 14.547], [-15.556, 2.937, 14.546], [-12.39, 2.952, 14.581], [-9.241, 3.006, 14.611], [-2.987, 2.966, 14.651], [-6.113, 2.976, 14.692], [-15.538, 1.077, 15.813], [-12.408, 1.093, 15.852], [-13.969, 3.912, 15.842], [-2.988, 1.087, 15.904], [-1.403, 3.92, 15.887], [-6.123, 1.115, 15.953], [-9.249, 1.109, 15.943], [-10.838, 3.899, 15.926], [-4.554, 3.935, 15.966], [-7.692, 3.914, 15.979], [-6.115, 4.838, 17.29], [-4.546, 2.056, 17.289], [-9.272, 4.822, 17.28], [-7.688, 2.052, 17.296], [-12.42, 4.829, 17.219], [-10.847, 2.043, 17.256], [-15.53, 4.824, 17.198], [-13.979, 2.049, 17.21], [-2.977, 4.825, 17.254], [-1.411, 2.042, 17.226], [-4.543, 0.215, 18.572], [-2.972, 2.982, 18.564], [-7.699, 0.214, 18.576], [-6.119, 2.992, 18.58], [-10.843, 0.215, 18.549], [-9.272, 2.979, 18.562], [-13.972, 0.224, 18.532], [-12.409, 2.991, 18.53], [-1.408, 0.214, 18.546], [-15.535, 2.987, 18.536], [-7.697, 3.926, 19.903], [-6.125, 1.151, 19.904], [-10.838, 3.928, 19.874], [-9.269, 1.153, 19.894], [-13.97, 3.924, 19.857], [-12.404, 1.157, 19.864], [-1.418, 3.916, 19.877], [-15.535, 1.145, 19.868], [-4.554, 3.924, 19.902], [-2.986, 1.145, 19.89], [-6.135, 4.862, 21.225], [-4.565, 2.086, 21.221], [-9.26, 4.864, 21.207], [-7.696, 2.088, 21.216], [-12.393, 4.863, 21.188], [-10.819, 2.098, 21.198], [-15.535, 4.839, 21.213], [-13.968, 2.085, 21.192], [-2.988, 4.856, 21.23], [-1.422, 2.073, 21.215], [-9.255, 3.041, 22.542], [-7.703, 0.274, 22.54], [-12.399, 3.007, 22.484], [-10.823, 0.272, 22.495], [-15.53, 2.99, 22.503], [-13.965, 0.241, 22.473], [-2.996, 3.004, 22.506], [-1.415, 0.236, 22.503], [-6.14, 3.032, 22.541], [-4.573, 0.259, 22.514]]}, "structure_relaxed_in_r2scan": {"lattice_angstrom": [[0.0, 5.545, 0.0], [-15.682, 0.0, 0.0], [3.883, 1.295, 39.47]], "species": ["N", "N", "N", "N", "N", "N", "N", "N", "N", "N", "Hf", "Hf", "Hf", "Hf", "Hf", "Hf", "Hf", "Hf", "Hf", "Hf", "N", "N", "N", "N", "N", "N", "N", "N", "N", "N", "Si", "Si", "Si", "Si", "Ge", "Ge", "Ge", "Ge", "Ge", "Si", "Si", "Si", "Ge", "Si", "Ge", "Si", "Ge", "Si", "Ge", "Ge", "Si", "Si", "Ge", "Si", "Si", "Si", "Si", "Ge", "Ge", "Ge", "Ge", "Si", "Si", "Si", "Si", "Ge", "Ge", "Ge", "Ge", "Si", "Si", "Si", "Si", "Ge", "Ge", "Ge", "Ge", "Si", "Si", "Si", "Si", "Ge", "Ge", "Ge", "Ge", "Si", "Si", "Si", "Si", "Ge", "Ge", "Ge", "Ge", "Si", "Si", "Si", "Si", "Ge", "Ge", "Ge", "Ge", "Si", "Si", "Si", "Si", "Ge", "Ge", "Ge", "Ge", "Ge", "Ge", "Si", "Ge", "Si", "Si", "Si", "Ge", "Si", "Si", "Ge", "Ge", "Ge", "Si", "Ge", "Si", "Ge", "Ge", "Si", "Si", "Si", "Si", "Si", "Hf", "N", "N", "N", "N", "N", "N", "N", "N", "N", "N", "Hf", "Hf", "Hf", "Hf", "Hf", "Hf", "Hf", "Hf", "Hf", "Hf", "N", "N", "N", "N", "N", "N", "N", "N", "N", "N", "Hf", "Hf", "Hf", "Hf", "Hf", "Hf", "Hf", "Hf", "Hf", "Hf", "N", "N", "N", "N", "N", "N", "N", "N", "N", "N", "Hf", "Hf", "Hf", "Hf", "Hf", "Hf", "Hf", "Hf", "Hf", "Hf", "N", "N", "N", "N", "N", "N", "N", "N", "N", "N", "Hf", "Hf", "Hf", "Hf", "Hf", "Hf", "Hf", "Hf", "Hf", "Hf"], "cartesian_positions_angstrom": [[-2.154, 2.579, -15.758], [-5.246, 2.562, -15.696], [-8.392, 2.622, -15.69], [-14.661, 2.598, -15.718], [-6.818, 5.374, -15.693], [-0.6, 5.442, -15.705], [-3.678, 5.326, -15.671], [-11.535, 2.639, -15.648], [-9.965, 5.467, -15.649], [-13.112, 5.479, -15.656], [-0.527, 3.539, -14.586], [-9.983, 3.634, -14.419], [-6.816, 3.457, -14.369], [-13.123, 3.659, -14.432], [-3.686, 3.358, -14.301], [-8.373, 0.806, -14.261], [-14.724, 0.832, -14.282], [-5.266, 0.675, -14.183], [-11.55, 0.87, -14.244], [-2.154, 0.551, -14.157], [-6.813, 1.69, -13.345], [-3.659, 1.59, -13.316], [-14.755, 4.528, -13.329], [-0.67, 1.771, -13.265], [-8.336, 4.508, -13.242], [-5.22, 4.328, -13.23], [-11.548, 4.562, -13.269], [-2.081, 4.172, -13.147], [-13.172, 1.827, -13.16], [-9.924, 1.823, -13.141], [-1.428, 2.852, -12.063], [-7.957, 4.143, -11.559], [-9.668, 2.536, -11.543], [-13.326, 2.518, -11.549], [-15.147, 4.025, -11.508], [-11.506, 4.009, -11.441], [-5.516, 3.835, -11.374], [-2.07, 1.368, -10.11], [-5.821, 1.591, -9.951], [-4.116, 5.45, -9.966], [-7.834, 0.131, -9.793], [0.012, 0.059, -9.818], [-13.652, 1.271, -9.611], [-11.714, 5.471, -9.598], [-9.826, 1.328, -9.562], [-2.023, 2.708, -7.996], [-3.928, 4.192, -7.892], [-5.853, 2.773, -7.848], [-0.061, 4.131, -7.902], [-7.764, 4.204, -7.856], [-13.734, 2.787, -7.784], [-9.742, 2.825, -7.744], [-11.742, 4.096, -7.697], [-11.762, 0.035, -5.841], [-7.809, 0.003, -5.874], [-3.904, -0.005, -5.899], [-0.044, -0.029, -5.908], [-13.763, 1.367, -5.862], [-9.764, 1.38, -5.846], [-5.86, 1.387, -5.886], [-1.973, 1.407, -5.934], [-9.802, 2.772, -3.921], [-5.881, 2.772, -3.921], [-1.96, 2.772, -3.921], [-13.722, 2.772, -3.921], [-11.762, 4.158, -3.921], [-7.841, 4.158, -3.921], [-3.921, 4.158, -3.921], [0.0, 4.158, -3.921], [-7.841, 0.0, -1.96], [-3.921, 0.0, -1.96], [0.0, 0.0, -1.96], [-11.762, 0.0, -1.96], [-9.802, 1.386, -1.96], [-5.881, 1.386, -1.96], [-1.96, 1.386, -1.96], [-13.722, 1.386, -1.96], [-5.881, 2.772, 0.0], [-1.96, 2.772, 0.0], [-13.722, 2.772, 0.0], [-9.802, 2.772, 0.0], [-7.841, 4.158, 0.0], [-3.921, 4.158, 0.0], [0.0, 4.158, 0.0], [-11.762, 4.158, 0.0], [-3.921, 0.0, 1.96], [0.0, 0.0, 1.96], [-11.762, 0.0, 1.96], [-7.841, 0.0, 1.96], [-5.881, 1.386, 1.96], [-1.96, 1.386, 1.96], [-13.722, 1.386, 1.96], [-9.802, 1.386, 1.96], [-1.96, 2.772, 3.921], [-13.722, 2.772, 3.921], [-9.802, 2.772, 3.921], [-5.881, 2.772, 3.921], [-3.921, 4.158, 3.921], [0.0, 4.158, 3.921], [-11.762, 4.158, 3.921], [-7.841, 4.158, 3.921], [-0.058, -0.006, 5.869], [-11.765, -0.001, 5.872], [-7.861, 0.008, 5.899], [-3.949, 0.017, 5.878], [-2.008, 1.41, 5.897], [-13.756, 1.336, 5.847], [-9.8, 1.405, 5.902], [-5.909, 1.414, 5.915], [-11.824, 4.061, 7.758], [-0.069, 4.086, 7.774], [-5.907, 2.864, 7.855], [-3.981, 4.26, 7.879], [-13.794, 2.729, 7.774], [-9.812, 2.776, 7.899], [-2.064, 2.77, 7.893], [-7.856, 4.234, 7.926], [-11.903, 5.479, 9.639], [-0.078, 5.513, 9.662], [-13.819, 1.317, 9.695], [-9.957, 1.249, 9.785], [-2.049, 1.277, 9.801], [-4.069, 5.486, 9.966], [-5.804, 1.75, 9.966], [-7.728, 0.252, 9.846], [-0.025, 4.071, 11.532], [-11.985, 4.103, 11.554], [-6.762, 4.576, 11.598], [-13.841, 2.631, 11.666], [-1.895, 2.639, 11.753], [-10.208, 2.552, 11.771], [-7.823, 2.607, 11.857], [-4.331, 3.732, 12.088], [-6.049, 4.824, 13.283], [-13.897, 2.029, 13.32], [-15.526, 4.761, 13.359], [-12.302, 4.765, 13.357], [-1.415, 2.018, 13.39], [-3.058, 4.767, 13.462], [-10.715, 2.016, 13.378], [-4.54, 2.139, 13.47], [-7.591, 2.033, 13.468], [-9.173, 4.782, 13.547], [-1.433, 0.152, 14.378], [-13.928, 0.152, 14.369], [-10.743, 0.174, 14.409], [-4.538, 0.279, 14.493], [-7.651, 0.19, 14.49], [-15.502, 2.916, 14.549], [-12.344, 2.937, 14.548], [-9.206, 3.008, 14.573], [-2.925, 2.946, 14.62], [-6.068, 2.979, 14.652], [-15.489, 1.078, 15.79], [-12.351, 1.088, 15.809], [-13.914, 3.899, 15.788], [-2.954, 1.111, 15.896], [-1.381, 3.924, 15.848], [-6.09, 1.129, 15.898], [-9.211, 1.117, 15.892], [-10.784, 3.894, 15.854], [-4.522, 3.932, 15.91], [-7.645, 3.916, 15.905], [-6.091, 4.849, 17.233], [-4.533, 2.076, 17.25], [-9.228, 4.821, 17.215], [-7.637, 2.06, 17.237], [-12.361, 4.816, 17.15], [-10.81, 2.04, 17.194], [-15.49, 4.83, 17.134], [-13.927, 2.063, 17.16], [-2.938, 4.826, 17.203], [-1.351, 2.041, 17.179], [-4.495, 0.207, 18.52], [-2.931, 2.969, 18.526], [-7.669, 0.225, 18.539], [-6.085, 2.99, 18.536], [-10.8, 0.206, 18.505], [-9.238, 2.978, 18.525], [-13.932, 0.211, 18.486], [-12.358, 2.979, 18.493], [-1.371, 0.187, 18.506], [-15.496, 2.961, 18.5], [-7.631, 3.92, 19.821], [-6.073, 1.137, 19.83], [-10.813, 3.924, 19.803], [-9.228, 1.147, 19.814], [-13.936, 3.885, 19.807], [-12.369, 1.134, 19.788], [-1.37, 3.889, 19.835], [-15.514, 1.108, 19.839], [-4.524, 3.912, 19.847], [-2.933, 1.126, 19.848], [-6.099, 4.851, 21.144], [-4.529, 2.066, 21.143], [-9.22, 4.841, 21.096], [-7.664, 2.08, 21.137], [-12.356, 4.836, 21.107], [-10.784, 2.08, 21.104], [-15.495, 4.81, 21.134], [-13.922, 2.051, 21.116], [-2.948, 4.835, 21.145], [-1.382, 2.05, 21.139], [-9.228, 3.017, 22.488], [-7.652, 0.232, 22.468], [-12.356, 2.97, 22.422], [-10.789, 0.23, 22.436], [-15.502, 2.966, 22.425], [-13.935, 0.21, 22.394], [-2.938, 2.968, 22.433], [-1.37, 0.208, 22.436], [-6.091, 3.01, 22.477], [-4.528, 0.223, 22.444]]}}], "notes_on_the_results": {"notes": ["at hole barriers under 0.13 eV the Fermi level is inside r²SCAN's own valence band, whose holes may hold the barrier up", "the search could add or remove atoms at the chemical potentials given, as if from a reservoir, and the interface energy includes what that gained; had the two crystals been their only source, with pure elements left over, the same cells would give 2.12 J/m², or less if those elements reacted in turn"]}, "run_times": ["structure search with the learned potential PET-MAD, 4 runs (103 to 213 atoms): 413 to 1,005 s each on 16 vCPUs (AMD EPYC, Intel Xeon).", "r²SCAN relaxation in our DFT code, 3 runs (103 to 213 atoms): 109 to 895 s each on 16 vCPUs (AMD EPYC, Intel Xeon).", "r²SCAN single point in our DFT code (103 atoms): 736 s on 16 vCPUs (Intel Xeon).", "r²SCAN single point in our DFT code, 2 runs (212 to 213 atoms): 220 to 385 s each on 60 vCPUs (AMD EPYC)."]}